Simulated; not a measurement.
{"series": "Responses to fields and strains: AlN with 8 Zn on cation sites and 8 Ti on cation sites, in a cell of 48 formula units, as a film", "what_changes": "the strain", "about": "These values are gathered from the members' own records, and the series may have further members that aren't given here. A pair of members is compared in the methods that have both. The methods disagree on it if two put it in opposite orders, each by more than any stated margin, and it's otherwise too close to tell if one is within that margin. Signs are counted likewise. A percentage is null where the mean size is within the margin. Agreement between methods doesn't show that they're right.", "quantities": [{"quantity": "the wurtzite phase's static permittivity along c", "methods_and_checks": ["DFT, for one domain at 0 K, from structures that the learned potential PET-MAD proposed. Each functional has its own relaxations. Against measurements, the static permittivity of stress-free cells in r²SCAN+rVV10 had errors of −35 to +15% (9 values) in AlN and its alloys."], "members": [{"member": "-3%", "r²SCAN+rVV10": 11.13, "r²SCAN": 11.2, "PBEsol": 11.97, "LDA": 11.7}, {"member": "-2%", "r²SCAN+rVV10": 11.46, "r²SCAN": 11.52, "PBEsol": 12.33, "LDA": 12.04}, {"member": "-1%", "r²SCAN+rVV10": 11.84, "r²SCAN": 11.9, "PBEsol": 12.76, "LDA": 12.46}, {"member": "0%", "r²SCAN+rVV10": 12.3, "r²SCAN": 12.35, "PBEsol": 13.28, "LDA": 12.98}, {"member": "1%", "r²SCAN+rVV10": 12.82, "r²SCAN": 12.85, "PBEsol": 13.89, "LDA": 13.6}, {"member": "2%", "r²SCAN+rVV10": 13.41, "r²SCAN": 13.42, "PBEsol": 14.62, "LDA": 14.35}, {"member": "3%", "r²SCAN+rVV10": 14.11, "r²SCAN": 14.07, "PBEsol": 15.49, "LDA": 15.27}], "agreement": {"margin": 0.05, "all methods": {"on_each_member's_sign": {"agree": 7, "disagree": 0}, "on_each_pair's_order": {"agree": 21, "disagree": 0}}, "r²SCAN against r²SCAN+rVV10": {"on_each_member's_sign": {"agree": 7, "disagree": 0}, "on_each_pair's_order": {"agree": 21, "disagree": 0}, "mean_difference": 0.0343, "mean_absolute_difference_as_percent_of_the_mean_size": 0.4, "mean_absolute_difference_in_changes_between_members_as_percent_of_their_mean_size": 3.3}, "PBEsol against r²SCAN+rVV10": {"on_each_member's_sign": {"agree": 7, "disagree": 0}, "on_each_pair's_order": {"agree": 21, "disagree": 0}, "mean_difference": 1.04, "mean_absolute_difference_as_percent_of_the_mean_size": 8.3, "mean_absolute_difference_in_changes_between_members_as_percent_of_their_mean_size": 17.7}, "LDA against r²SCAN+rVV10": {"on_each_member's_sign": {"agree": 7, "disagree": 0}, "on_each_pair's_order": {"agree": 21, "disagree": 0}, "mean_difference": 0.761, "mean_absolute_difference_as_percent_of_the_mean_size": 6.1, "mean_absolute_difference_in_changes_between_members_as_percent_of_their_mean_size": 19.2}}}, {"quantity": "the wurtzite phase's e33, in C/m²", "methods_and_checks": ["DFT, for one domain at 0 K, from structures that the learned potential PET-MAD proposed. Each functional has its own relaxations. Against measurements, the constants e of stress-free cells in r²SCAN+rVV10 had errors of −13 to +24% (14 values) in AlN and its alloys."], "members": [{"member": "-3%", "r²SCAN+rVV10": 0.88, "r²SCAN": 0.82, "PBEsol": 0.92, "LDA": 1.0}, {"member": "-2%", "r²SCAN+rVV10": 1.1, "r²SCAN": 1.04, "PBEsol": 1.16, "LDA": 1.25}, {"member": "-1%", "r²SCAN+rVV10": 1.34, "r²SCAN": 1.27, "PBEsol": 1.42, "LDA": 1.52}, {"member": "0%", "r²SCAN+rVV10": 1.61, "r²SCAN": 1.53, "PBEsol": 1.7, "LDA": 1.82}, {"member": "1%", "r²SCAN+rVV10": 1.91, "r²SCAN": 1.82, "PBEsol": 2.02, "LDA": 2.15}, {"member": "2%", "r²SCAN+rVV10": 2.23, "r²SCAN": 2.13, "PBEsol": 2.38, "LDA": 2.54}, {"member": "3%", "r²SCAN+rVV10": 2.6, "r²SCAN": 2.48, "PBEsol": 2.8, "LDA": 2.99}], "agreement": {"margin": 0.015, "all methods": {"on_each_member's_sign": {"agree": 7, "disagree": 0}, "on_each_pair's_order": {"agree": 21, "disagree": 0}}, "r²SCAN against r²SCAN+rVV10": {"on_each_member's_sign": {"agree": 7, "disagree": 0}, "on_each_pair's_order": {"agree": 21, "disagree": 0}, "mean_difference": -0.0829, "mean_absolute_difference_as_percent_of_the_mean_size": 5.0, "mean_absolute_difference_in_changes_between_members_as_percent_of_their_mean_size": 3.5}, "PBEsol against r²SCAN+rVV10": {"on_each_member's_sign": {"agree": 7, "disagree": 0}, "on_each_pair's_order": {"agree": 21, "disagree": 0}, "mean_difference": 0.104, "mean_absolute_difference_as_percent_of_the_mean_size": 6.3, "mean_absolute_difference_in_changes_between_members_as_percent_of_their_mean_size": 8.6}, "LDA against r²SCAN+rVV10": {"on_each_member's_sign": {"agree": 7, "disagree": 0}, "on_each_pair's_order": {"agree": 21, "disagree": 0}, "mean_difference": 0.229, "mean_absolute_difference_as_percent_of_the_mean_size": 13.7, "mean_absolute_difference_in_changes_between_members_as_percent_of_their_mean_size": 14.9}}}, {"quantity": "the wurtzite phase's d33 with its plane clamped, in pm/V", "methods_and_checks": ["DFT, for one domain at 0 K, from structures that the learned potential PET-MAD proposed. Each functional has its own relaxations. Against measurements, the constants d of stress-free cells in r²SCAN+rVV10 had errors of −22 to +28% (9 values) in AlN and its alloys."], "members": [{"member": "-3%", "r²SCAN+rVV10": 2.29, "r²SCAN": 2.14, "PBEsol": 2.58, "LDA": 2.66}, {"member": "-2%", "r²SCAN+rVV10": 3.11, "r²SCAN": 2.93, "PBEsol": 3.51, "LDA": 3.6}, {"member": "-1%", "r²SCAN+rVV10": 4.13, "r²SCAN": 3.91, "PBEsol": 4.69, "LDA": 4.79}, {"member": "0%", "r²SCAN+rVV10": 5.42, "r²SCAN": 5.14, "PBEsol": 6.21, "LDA": 6.36}, {"member": "1%", "r²SCAN+rVV10": 7.09, "r²SCAN": 6.72, "PBEsol": 8.24, "LDA": 8.47}, {"member": "2%", "r²SCAN+rVV10": 9.33, "r²SCAN": 8.8, "PBEsol": 11.03, "LDA": 11.45}, {"member": "3%", "r²SCAN+rVV10": 12.51, "r²SCAN": 11.68, "PBEsol": 15.27, "LDA": 16.0}], "agreement": {"margin": 0.05, "all methods": {"on_each_member's_sign": {"agree": 7, "disagree": 0}, "on_each_pair's_order": {"agree": 21, "disagree": 0}}, "r²SCAN against r²SCAN+rVV10": {"on_each_member's_sign": {"agree": 7, "disagree": 0}, "on_each_pair's_order": {"agree": 21, "disagree": 0}, "mean_difference": -0.366, "mean_absolute_difference_as_percent_of_the_mean_size": 5.8, "mean_absolute_difference_in_changes_between_members_as_percent_of_their_mean_size": 6.3}, "PBEsol against r²SCAN+rVV10": {"on_each_member's_sign": {"agree": 7, "disagree": 0}, "on_each_pair's_order": {"agree": 21, "disagree": 0}, "mean_difference": 1.09, "mean_absolute_difference_as_percent_of_the_mean_size": 17.4, "mean_absolute_difference_in_changes_between_members_as_percent_of_their_mean_size": 23.0}, "LDA against r²SCAN+rVV10": {"on_each_member's_sign": {"agree": 7, "disagree": 0}, "on_each_pair's_order": {"agree": 21, "disagree": 0}, "mean_difference": 1.35, "mean_absolute_difference_as_percent_of_the_mean_size": 21.5, "mean_absolute_difference_in_changes_between_members_as_percent_of_their_mean_size": 29.0}}}, {"quantity": "the wurtzite phase's thickness coupling kt², in %", "methods_and_checks": ["DFT, for one domain at 0 K, from structures that the learned potential PET-MAD proposed. Each functional has its own relaxations. Against measurements, the coupling of stress-free cells in r²SCAN+rVV10 had errors of −4 to +94% (7 values) in AlN and its alloys."], "members": [{"member": "-3%", "r²SCAN+rVV10": 2.0, "r²SCAN": 1.7, "PBEsol": 2.2, "LDA": 2.5}, {"member": "-2%", "r²SCAN+rVV10": 3.3, "r²SCAN": 2.9, "PBEsol": 3.6, "LDA": 4.0}, {"member": "-1%", "r²SCAN+rVV10": 5.0, "r²SCAN": 4.5, "PBEsol": 5.6, "LDA": 6.2}, {"member": "0%", "r²SCAN+rVV10": 7.4, "r²SCAN": 6.7, "PBEsol": 8.3, "LDA": 9.1}, {"member": "1%", "r²SCAN+rVV10": 10.6, "r²SCAN": 9.7, "PBEsol": 11.9, "LDA": 13.1}, {"member": "2%", "r²SCAN+rVV10": 14.9, "r²SCAN": 13.6, "PBEsol": 16.9, "LDA": 18.6}, {"member": "3%", "r²SCAN+rVV10": 20.7, "r²SCAN": 18.9, "PBEsol": 23.8, "LDA": 26.1}], "agreement": {"margin": 0.15, "all methods": {"on_each_member's_sign": {"agree": 7, "disagree": 0}, "on_each_pair's_order": {"agree": 21, "disagree": 0}}, "r²SCAN against r²SCAN+rVV10": {"on_each_member's_sign": {"agree": 7, "disagree": 0}, "on_each_pair's_order": {"agree": 21, "disagree": 0}, "mean_difference": -0.843, "mean_absolute_difference_as_percent_of_the_mean_size": 9.2, "mean_absolute_difference_in_changes_between_members_as_percent_of_their_mean_size": 7.9}, "PBEsol against r²SCAN+rVV10": {"on_each_member's_sign": {"agree": 7, "disagree": 0}, "on_each_pair's_order": {"agree": 21, "disagree": 0}, "mean_difference": 1.2, "mean_absolute_difference_as_percent_of_the_mean_size": 13.1, "mean_absolute_difference_in_changes_between_members_as_percent_of_their_mean_size": 15.1}, "LDA against r²SCAN+rVV10": {"on_each_member's_sign": {"agree": 7, "disagree": 0}, "on_each_pair's_order": {"agree": 21, "disagree": 0}, "mean_difference": 2.24, "mean_absolute_difference_as_percent_of_the_mean_size": 24.6, "mean_absolute_difference_in_changes_between_members_as_percent_of_their_mean_size": 25.9}}}, {"quantity": "the wurtzite phase's C33, in GPa", "methods_and_checks": ["DFT, for one domain at 0 K, from structures that the learned potential PET-MAD proposed. Each functional has its own relaxations. Against measurements, the stiffness of stress-free cells in r²SCAN+rVV10 had errors of −16 to +14% (19 values) in AlN and its alloys."], "members": [{"member": "-3%", "r²SCAN+rVV10": 383.0, "r²SCAN": 381.0, "PBEsol": 359.0, "LDA": 377.0}, {"member": "-2%", "r²SCAN+rVV10": 354.0, "r²SCAN": 353.0, "PBEsol": 331.0, "LDA": 347.0}, {"member": "-1%", "r²SCAN+rVV10": 326.0, "r²SCAN": 325.0, "PBEsol": 303.0, "LDA": 316.0}, {"member": "0%", "r²SCAN+rVV10": 297.0, "r²SCAN": 298.0, "PBEsol": 274.0, "LDA": 286.0}, {"member": "1%", "r²SCAN+rVV10": 269.0, "r²SCAN": 270.0, "PBEsol": 245.0, "LDA": 254.0}, {"member": "2%", "r²SCAN+rVV10": 239.0, "r²SCAN": 242.0, "PBEsol": 216.0, "LDA": 222.0}, {"member": "3%", "r²SCAN+rVV10": 208.0, "r²SCAN": 212.0, "PBEsol": 184.0, "LDA": 187.0}], "agreement": {"margin": 1.5, "all methods": {"on_each_member's_sign": {"agree": 7, "disagree": 0}, "on_each_pair's_order": {"agree": 21, "disagree": 0}}, "r²SCAN against r²SCAN+rVV10": {"on_each_member's_sign": {"agree": 7, "disagree": 0}, "on_each_pair's_order": {"agree": 21, "disagree": 0}, "mean_difference": 0.714, "mean_absolute_difference_as_percent_of_the_mean_size": 0.6, "mean_absolute_difference_in_changes_between_members_as_percent_of_their_mean_size": 3.4}, "PBEsol against r²SCAN+rVV10": {"on_each_member's_sign": {"agree": 7, "disagree": 0}, "on_each_pair's_order": {"agree": 21, "disagree": 0}, "mean_difference": -23.4, "mean_absolute_difference_as_percent_of_the_mean_size": 7.9, "mean_absolute_difference_in_changes_between_members_as_percent_of_their_mean_size": 0.7}, "LDA against r²SCAN+rVV10": {"on_each_member's_sign": {"agree": 7, "disagree": 0}, "on_each_pair's_order": {"agree": 21, "disagree": 0}, "mean_difference": -12.4, "mean_absolute_difference_as_percent_of_the_mean_size": 4.2, "mean_absolute_difference_in_changes_between_members_as_percent_of_their_mean_size": 8.6}}}]}